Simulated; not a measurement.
{"formula": "VCrMnRu", "space_group": "F-43m", "property": "relaxed structure and formation energy", "method": {"name": "r²SCAN", "program": "dft", "known_error": "On magnetic metals in our tests, it missed measured formation enthalpies by 0.08 eV per atom and volumes by 2% on average. Its competing phases and elements may have used any of our builds. Put on one zero, their energies agreed within 0.13 meV per atom in nine of ten, but about one magnetic run in fifty ended in another state."}, "notes": ["A learned potential took the relaxation's first steps, and DFT finished it. No distortion of lower symmetry was looked for, except any that an order of spins or orbitals brings, so the crystal may be unstable against one.", "The hull is built from a list of measured and predicted phases of these elements, in the same method. Most of those were relaxed by a learned potential and then loosely by DFT, which in a few left the potential's cell as it was.", "In our tests the cohesive energies of 22 transition metals missed by 0.4 eV per atom on average, and a compound carries its elements' errors in proportion.", "The states at the Fermi level are averaged over about 0.1 eV.", "Our list of phases has no other structure of this formula, so none was compared.", "r²SCAN puts the magnetic metals Cr, Fe and Co too low in energy beside many of their compounds, so one that has been made can seem unstable, most of all where that element is among its competing phases. In our tests, the formation energies of CoSb, Co₂P, Zr₂Co, HfCo₂, FeGe, FeSi and Cr₃Si lay about 0.1 to 0.2 eV per atom above measured ones, but those of Pt's alloys with Cr or Fe (CrPt₃, FePt, FePt₃ and Fe₃Pt) lay about as far below.", "r²SCAN can give a metal moments that are too large, or that the real one lacks, and can choose the wrong order."], "structure": {"cell": {"a": 5.996}, "sites": [["V", "4a", 0, 0, 0], ["Cr", "4c", 0.25, 0.25, 0.25], ["Mn", "4b", 0.5, 0.5, 0.5], ["Ru", "4d", 0.75, 0.75, 0.75]], "relaxed_in": "r²SCAN", "before_relaxation": {"source": "a calculated one from the Alexandria database", "space_group": "F-43m", "cell": {"a": 5.948}, "sites": [["V", "4a", 0, 0, 0], ["Cr", "4c", 0.25, 0.25, 0.25], ["Mn", "4b", 0.5, 0.5, 0.5], ["Ru", "4d", 0.75, 0.75, 0.75]]}}, "values": {"formation_energy_eV_per_atom": -0.208, "energy_above_hull_meV_per_atom": 10, "cohesive_energy_eV_per_atom": 4.63, "band_gap_eV": 0.0, "states_at_fermi_level_per_eV_per_atom": 0.2, "unenhanced_sommerfeld_coefficient_mJ_per_K2_per_mol_of_atoms": 0.47, "density_g_per_cm3": 7.98, "volume_Å3_per_atom": 13.47, "magnetic_order": "ferrimagnetic", "kind_of_order_is_decided_in_this_method": true, "net_moment_μB_per_formula_unit": 2.02, "dimensions_of_bonding": 3, "is_polar": false, "nearest_neighbours_Å": {"Cr–Mn": 2.6, "V–Cr": 2.6, "V–Ru": 2.6}, "neighbours": {"V": "4 Cr at 2.60 Å, 4 Ru at 2.60 Å and 6 Mn at 3.00 Å", "Cr": "4 Mn at 2.60 Å, 4 V at 2.60 Å and 6 Ru at 3.00 Å", "Mn": "4 Cr at 2.60 Å, 4 Ru at 2.60 Å and 6 V at 3.00 Å", "Ru": "4 V at 2.60 Å, 4 Mn at 2.60 Å and 6 Cr at 3.00 Å"}, "lowest_mixture_of_other_formulas": [{"formula": "CrMn2Ru", "space_group": "Fm-3m", "share_of_atoms": 0.5, "formation_energy_eV_per_atom": -0.155, "structure_is_by_analogy": true}, {"formula": "V2Ru", "space_group": "I4/mmm", "share_of_atoms": 0.375, "formation_energy_eV_per_atom": -0.374, "structure_is_from": "OQMD"}, {"formula": "Cr", "share_of_atoms": 0.125}], "energy_above_that_mixture_meV_per_atom": 10}, "notes_on_the_results": {"notes": ["The formation energy is relative to bcc V, antiferromagnetic bcc Cr, antiferromagnetic δ-Mn (lower in r²SCAN than its usual form) and hcp Ru.", "It has no gap, as the valence and conduction bands overlap, by at least 0.46 eV."]}, "run_times": {"relaxation_and_ground_state": ["The learned potential PET-OMat, first guess at the structure, which DFT may not use (4 atoms): 9 s on 4 vCPUs (AMD EPYC).", "r²SCAN single point (4 atoms, 6×6×6 k-mesh, spin-polarised): 25 s on 4 vCPUs (AMD EPYC).", "r²SCAN relaxation (4 atoms, 9×9×9 k-mesh, spin-polarised, 5 steps): 16 s on 4 vCPUs (AMD EPYC).", "r²SCAN relaxation, 2 runs (spin-polarised): 8 s (4 atoms, 16×16×16 k-mesh, 4 steps) and 11 s (8 atoms, 392 k-points, 7 steps) on 16 vCPUs (AMD EPYC).", "r²SCAN single point, 9 runs (spin-polarised): from 6 s (4 atoms, 9×9×9 k-mesh, light settings) to 32 s (8 atoms, 864 k-points) on 4 vCPUs (AMD EPYC), summing to 2.7 min.", "r²SCAN single point (16 atoms, 256 k-points, spin-polarised, light settings): 10 s on 16 vCPUs (AMD EPYC).", "r²SCAN single point with band energies, 2 runs (4 atoms, 16×16×16 k-mesh, spin-polarised): 18 s (bands at 21 k-points) and 39 s (bands at 145 k-points) on 4 vCPUs.", "r²SCAN single point with band energies (4 atoms, 16×16×16 k-mesh, bands at 413 k-points, spin-polarised): 13 s on 16 vCPUs (AMD EPYC).", "Together these used 29 vCPU-minutes."]}}